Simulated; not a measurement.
{"formula": "LaAg3P2S8", "space_group": "C2/c", "property": "lattice thermal conductivity", "of": {"temperature_K": 600}, "method": {"name": "the phonons' Boltzmann equation with three-phonon, four-phonon and isotope scattering, and wave-like tunnelling between branches, on forces from r²SCAN", "program": "The DFT code, phono3py 4.13 and FourPhonon 1.3, with our own scripts for the force constants", "known_error": "In our tests near 300 K, some in PBEsol, crystals that were too anharmonic for this method or had imaginary modes came out at 0.3 to 4 times the measured value."}, "notes": ["The crystal is taken as perfectly ordered, and any mixing of its elements on one kind of site, as in a solid solution, would usually lower the conductivity, and greatly if their masses differ widely.", "An element's sites are numbered in the order in which the structure lists them.", "Wavevectors q are in the reciprocal axes of the conventional cell.", "The remaining notes are on the crystal's structure and ground state.", "r²SCAN puts Cu's and Ag's filled d levels too high, so such a compound's gap is typically 0.6 to 1.1 eV too narrow, and can close."], "caution": "Some of these results are doubtful; see the notes after them.", "structure": {"cell": {"a": 16.995, "b": 9.477, "c": 9.63, "beta": 123.26}, "sites": [["Ag", "4e", 0, 0.0688, 0.25], ["Ag", "8f", 0.1488, 0.1105, 0.7663], ["La", "4e", 0, 0.4631, 0.25], ["P", "8f", 0.1003, 0.2504, 0.0679], ["S", "8f", 0.0402, 0.3131, 0.5756], ["S", "8f", 0.1256, 0.0516, 0.0173], ["S", "8f", 0.1391, 0.2494, 0.3094], ["S", "8f", 0.172, 0.3988, 0.0269]], "relaxed_in": "r²SCAN", "starting_structure": "a guess, made by putting other elements into another crystal's structure, and relaxing or resizing it with learned potentials"}, "values": {"conductivity_W_per_m_K": null}, "ground_state": {"method": "r²SCAN", "program": "dft", "energy_above_hull_meV_per_atom": 12, "magnetic_order": "none"}, "notes_on_the_results": {"notes": ["The conductivity isn't settled, since at 600 K the calculated widths of its phonons are on average 18.9% of their frequencies, counting none as over 100%, and we trust this perturbation theory only up to 8%. Without four-phonon scattering, whose calculated rates are unsure once they are so high, the mean width would be 12.6%. The fitted force constants give no imaginary phonon.", "The solution itself came to 0.40 W/(m K), as a mean over directions. That and the figures below may be far off, and count as no values. In our tests, crystals that were too anharmonic mostly came out at 0.4 to 0.9 times their measured conductivities, but CuI at 4 times. The force constants were fitted to the forces in 70 randomly displaced supercells, with Born charges found by perturbation theory with r²SCAN.", "By direction, the solution came to 0.37 W/(m K) along a, 0.42 along b and 0.46 along c, and its principal values are 0.32, 0.42 and 0.46. The lowest lies 4° from the normal to b and c.", "The heat capacity is 1.73 MJ/(m³ K). In displacements as large as classical thermal motion's, the cubic forces are 26% of the harmonic ones. The strongest bonds set that figure, which says little of a loosely held atom. Over all the modes, most of which carry little heat, the phonons' widths are on average 18.9% of their frequencies, and would be 12.6% without four-phonon scattering. Four-phonon collisions make 31% of the scattering of those that carry the heat.", "Half of the heat is carried by phonons below 22 cm⁻¹, and nine tenths below 75, in a spectrum that reaches 579 and whose widest gap runs from 411 to 513. Half is carried by free paths of over 6.9 nm, in modes that hold 0.29% of the heat capacity. Half is carried by phonons that are faster than 1.6 km/s, and half by those that live longer than 3.2 ps. These medians follow whichever modes still carry the heat, so more scattering can raise them.", "By frequency, in steps of 20 cm⁻¹ from zero, the shares of the heat are 46, 38, 5, 2, 1, 1, 1, 1, 0 and 0%, with 5% above 200. By branch, counted from the lowest at each wavevector, the first 6 carry 30, 31, 23, 1, 0 and 0%, and the other 78 together 16%.", "These are the 8 modes with the largest shares of the heat on this mesh of 210 wavevectors, each with its number of equivalent wavevectors, its frequency, speed and lifetime, and their joint share: branch 3 at q = (0, 1/7, 0), ×2, 19 cm⁻¹, 3.6 km/s, 10 ps, 7.4%; branch 2 at q = (1/3, 1/7, 0), ×4, 17 cm⁻¹, 2.1 km/s, 5.6 ps, 3.8%; branch 3 at q = (1/3, 0, 0), ×2, 27 cm⁻¹, 3.2 km/s, 3.5 ps, 3.4%; branch 2 at q = (0, 1/7, 0), ×2, 10 cm⁻¹, 2.0 km/s, 15 ps, 3.3%; branch 3 at q = (1/3, 0, −1/5), ×2, 27 cm⁻¹, 3.3 km/s, 3.1 ps, 3.1%; branch 2 at q = (1/3, 1/7, −1/5), ×4, 17 cm⁻¹, 1.8 km/s, 6.5 ps, 3.0%; branch 1 at q = (0, 0, 1/5), ×2, 16 cm⁻¹, 1.9 km/s, 7.9 ps, 2.9%; branch 1 at q = (0, 1/7, 0), ×2, 6 cm⁻¹, 1.2 km/s, 33 ps, 2.7%. The modes nearest Γ also stand for the longer waves that the mesh misses, so their shares, and those of the lowest frequencies, depend on the mesh. The four-phonon rates are sampled at random, so the lifetime and share of a mode that is scattered mostly that way can be far off.", "It would be 17% higher without four-phonon scattering, the same with one isotope of each element, and the same by relaxation times. Tunnelling between modes gives 67% of it, or 0.26 W/(m K), which is left out of the shares of the heat above. Our own correction for the longest sound waves, which phono3py's mesh samples poorly, gives 7% of the conductivity. In grains of 100 nm, whose walls scatter every phonon, it is 0.38 W/(m K), or 95% as much. That includes 0.26 W/(m K) of tunnelling, which was calculated again with the walls' scattering added to the modes' widths. Of the heat in those grains, tunnelling aside, half is carried below 24 cm⁻¹ and nine tenths below 87, and the lowest three branches carry 81%. With tunnelling, the conductivity within such a grain is 0.36 W/(m K) along a, 0.40 along b and 0.44 along c. Tunnelling isn't calculated again for the mean values without four-phonon scattering and with one isotope of each element, but is held at 0.26 W/(m K).", "By the fitted force constants, the lowest optical mode at Γ is 36 cm⁻¹, with 77% of its kinetic energy on Ag (42% on Ag2 and 35% on Ag1) and 19% on S; and the lowest mode of the waves that double the cell, at the zone-boundary point q = (1, 0, 0), is 18 cm⁻¹, moving the atoms mostly along b, with 46% of its kinetic energy on Ag (28% on Ag2 and 18% on Ag1), 28% on S and 19% on La. Under 40 cm⁻¹ the fit can be off by tens of cm⁻¹, and can hide a weak instability. A mode can be low because its atoms are heavy, so these shares needn't show which atom is held most loosely.", "At 600 K its phonons are strongly damped. Heat then also shifts their frequencies, which is left out, and can change the value by a third or more.", "A separate calculation of its harmonic spectrum, by frozen waves, found no imaginary mode at its own wavevectors."]}, "run_times": {"this_property": ["Drawing of randomly displaced supercells: 3 s on 4 vCPUs (Intel Xeon).", "r²SCAN single point, 74 runs: from 13 s (112 atoms, 2 k-points) to 4.2 min (140 atoms, 12 k-points) on 16 vCPUs, summing to 53 min.", "r²SCAN DFPT permittivity and Born charges with their ground state (28 atoms, 3×3×3 k-mesh, further k-points of its own for the field's response): 88 s on 16 vCPUs (Intel Xeon).", "phono3py and FourPhonon, phonon Boltzmann transport with three-phonon scattering and randomly sampled four-phonon processes, after a fit of force constants to given forces (28 atoms, 210 three-phonon q-points): 7.0 min on 16 vCPUs (AMD EPYC).", "Together these used 16 vCPU-hours."]}}